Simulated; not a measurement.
{"formula": "CaPt3Ge", "space_group": "P4mm", "property": "optical response and colour of a metal", "method": {"name": "r²SCAN", "program": "dft", "known_error": "In our tests on 21 metals, its reflectance near 633 nm missed the measured one by 4 percentage points in the median, but by 19 to 28 in copper, TiN and AuAl₂, and in an earlier test by 38 in VN."}, "notes": ["The spectrum is that of independent particles, without local fields or spin–orbit coupling. The free electrons' damping isn't calculated, but taken as 0.1 eV. The transitions between bands are smeared by 0.1 eV, and their lifetimes, which would smooth peaks and dips, are left out.", "A reflectance is a flat surface's at normal incidence, and the colour is that of its mirror reflection in daylight. They and ε are means over polarisations. The film is free-standing and has that mean ε, and the sunlight is AM1.5G. The sphere is far smaller than the wavelength, and a value for a range is a mean over photon energy.", "The lowest plasmon is taken as the first energy at which ε₁ rises through zero with an ε₂ under 2, or under 5 if that zero is sharp. The strongest peak of energy loss can lie far higher. Over 8 eV ε₁ often grazes zero, so the plasmon can be many eV wide, and another zero could have counted. Its energy hasn't been tested against measurement."], "values": {"unscreened_plasma_energy_of_free_electrons_eV": 4.58, "least_unscreened_plasma_energy_over_polarisations_eV": 4.23, "polarisation_of_plasmon_and_onset": "along c", "lowest_plasmon_eV": 9.09, "interband_onset_eV": null, "reflectance_percent": {"450 nm": 58, "550 nm": 58, "633 nm": 65, "650 nm": 66}, "permittivity_at_633_nm": {"ε1": -9.9, "ε2": 25}, "interband_ε2": {"0.5 eV": 26, "0.75 eV": 32, "1 eV": 29, "1.25 eV": 27, "1.5 eV": 34, "2 eV": 23, "3 eV": 12, "5 eV": 4.7}, "plasmonic_quality_−ε1/ε2_at_633_nm": 0.39, "colour_CIELAB": {"L*": 82, "a*": 2, "b*": 2, "C*": 3}, "sunlight_absorbed_by_an_opaque_piece_percent": 39, "daylight_through_a_10_nm_film_percent": 21, "width_of_hyperbolic_range_eV": 0.0, "absorption_of_a_small_sphere_in_water_um2_per_um3": {"400 to 700 nm": 16, "700 to 1350 nm": 4.0}, "mean_interband_ε2_from_800_to_2500_nm": 30}, "structure": {"cell": {"a": 4.061, "c": 5.609}, "sites": [["Ca", "1a", 0, 0, 0], ["Pt", "1b", 0.5, 0.5, 0.1338], ["Pt", "2c", 0.5, 0, 0.4709], ["Ge", "1b", 0.5, 0.5, 0.7185]], "relaxed_in": "r²SCAN", "starting_structure": "a calculated one, made by putting other elements into a structure from the Materials Project or the Crystallography Open Database and relaxing it with the learned potential PET-OMat"}, "ground_state": {"method": "r²SCAN", "program": "dft", "energy_above_hull_meV_per_atom": 0, "magnetic_order": "none"}, "notes_on_the_results": {"notes": ["The free electrons' plasma energy is 4.58 eV (4.2 across c and 5.2 along c). The plasmon is given for light polarised along c, where the crystal conducts best. That polarisation's ε₁ first rises through zero at 5.41 eV, but with an ε₂ of 4.7 that is too damped to count as a plasmon. With such a loss a zero counts only if its width is under a fifth of its energy, and this one's width is 2.10 eV. The lowest zero that is sharp, or has little loss, is the plasmon at 9.09 eV.", "Up to 8 eV, the mean ε₂ of the transitions between bands has local peaks of 33 at 0.8 eV and 36 at 1.6 eV. For light polarised along c, the ε₂ of the transitions between bands is already over 1 at 0.3 eV, the lowest energy that is looked at, so no onset is given. A clear window, in which it stays under 1 just above the plasmon, is looked for only where the plasmon lies under 5 eV.", "At 633 nm, depending on the polarisation, it reflects 67% across c and 62% along c, a contrast of 5 points.", "The absorption of a small sphere of it in water has no strong, clear peak between 0.5 and 5 eV, but rises to 83 μm² per μm³ by 5 eV. The sphere's plasmon needs ε₁ near −3.5 and a small ε₂.", "From 0.66 eV to 1.70 eV, ε₁ is negative for one polarisation and positive for another, and that is the widest of several such stretches. But to count as hyperbolic it has to be larger in size than ε₂ in both, and no such range is 0.05 eV wide. Within that stretch it comes nearest at 1.11 eV, where ε is 11 + 28i across c and −12 + 29i along c."]}, "run_times": {"this_property": ["r²SCAN single point with independent-particle optics (5 atoms, 640 k-points, 48 empty bands): 14 min on 4 vCPUs (AMD EPYC)."]}}